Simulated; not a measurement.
{"what": "The passage of one Fe atom through monolayer 1T-PtS₂ with two S vacancies, one in each face and as close as they can be.", "series": ["Metals through monolayer 1T-PtS₂ with two S vacancies, one in each face and as close as they can be (the metal changes)", "Fe through openings in monolayer 1T-PtS₂ (the opening changes)", "Fe through sheets with two chalcogen vacancies, one in each face and as close as they can be (the sheet changes)"], "method": "Plane-wave PAW DFT in our DFT code, with a smooth cutoff about 570 eV, Gaussian smearing of 0.01 eV, a dipole correction and a search for lower electronic states at each minimum and top. Structures, and every value that names no other method, are from r²SCAN+rVV10 on Γ alone, at its own lattice constant. The values of HSE06+rVV10, rev-vdW-DF2, RPBE are single points at those structures, and not their own minima or saddles. HSE06's rVV10 has our DFT code's own fitted damping. RPBE has no dispersion. Each value under energies includes the change that r²SCAN+rVV10 gave on a Γ-centred 3×3 k-mesh. The periodic cell is neutral, with one guest, and the sheet free-standing, with no substrate, metal film or field. Energies are static, with no zero-point or thermal terms, and with collinear spin and no spin–orbit coupling.", "search": "The learned potential PET-MAD-S 1.6 proposed the structures: it dropped the atom on up to ten spots of each face (or of one, where they're alike) and put it at 16 random places in the sheet, all within 3.3 Å of the defect's middle, and relaxed 14 ways through, of which 1 had its minima relaxed in DFT. The minima and tops given here were then relaxed in r²SCAN+rVV10, with every atom free and the cell fixed, the tops by a climbing elastic band. The atom was also dropped into the widest channel, and straight over the potential's best landing, in r²SCAN+rVV10 itself. The path is the lowest over all those hops, which may be joined through copies by symmetry. Hops that looked far lower than the highest weren't climbed. No path was tried on which the atom stays behind in place of one of the sheet's, so a lower route may exist. As the faces are alike, r²SCAN+rVV10 also climbed a band, with no proposal, from one or more of the stops on the lowest path found until then to the same stop turned over, so that the way out could be a copy of the way in. The landings and the path were chosen on the coarser k-mesh. In choosing the deepest minimum, one more within 0.15 eV of the lowest was also compared on the finer one.", "lab_check": "The barriers are unchecked, as we found no measured one for a metal's passage through a known opening. Against related measurements, mostly on supported sheets or bulk crystals, r²SCAN+rVV10 missed two of our marks. Taking a top under the free atom's energy plus 0.3 eV as passable, it gave 4 of 5 reported outcomes (3 of them inferred with DFT's help), but not the only one that was blocked, Au at bilayer silica. For K on graphene it gave a binding 46% (0.46 eV) stronger, and a height just over 7% lower, than those on graphite, against marks of 25% and 7%. It met our marks on 6 bond lengths in graphene's holes (1.2% off on average; 4 are EXAFS fits of N-doped carbon powders) and on adatoms' sites and magnetism (5 of 6 right, but not Co's site).", "known_errors": "The search can miss a lower path or minimum. A second one, with other random starts and twice the effort, moved 5 of 58 random cases' barriers by over 0.1 eV: one down by 0.4 eV (53%), and four up by 8 to 14%. Another learned potential led DFT to a barrier over 0.1 eV lower in 2 of 27 (by 4 to 5%), and to such a deeper minimum in 1 of 28 (by 7% of its binding). Cells about twice as large moved 10 barriers by 0.05 eV on average (1.5% of their mean, but 45% of the smallest), and their binding energies by up to 7%, though the cases that depend most on the k-mesh weren't among them. In 4 cases VASP, on the same structures, differed by up to 0.02 eV in the barrier (at most 8%) and up to 0.13 eV in the binding energy (29% of that one).", "definitions": "A minimum counts if the guest has pulled none of the sheet's atoms from its place and lies within 4.1 Å of the defect's axis, or else only where no other was found. A landing is the lowest such one that an atom dropped from that side relaxed into, which can lie within the sheet, or at which the proposed paths stopped at over 1.8 Å from the middle on that side, if the way from there has the same top. A barrier is the path's top over that landing, so it leaves out the energy to get away again afterwards. The binding energy is the free atom's and the empty sheet's, less that of the deepest minimum that counts, which needn't lie on the path. A height is over the sheet's middle plane, as that lies about the atom. The solid metal is bcc Fe.", "empty_sheet": {"cell": "Pt16S30", "unstrained_lattice_constant_A": 3.524, "faces_are_alike": true, "widest_straight_channel_radius_to_the_nuclei_A": 1.9, "cell_moment_muB": {"r²SCAN+rVV10": 0.0, "HSE06+rVV10": 0.0, "rev-vdW-DF2": 0.0, "RPBE": 0.0}, "highest_filled_and_lowest_empty_level_from_the_upper_vacuum_eV": {"r²SCAN+rVV10": [-6.14, -5.29], "HSE06+rVV10": [-6.33, -5.17]}, "about": "This is the lowest form that was found from starts near the plain cut. One whose atoms have hopped to other sites could be lower.", "largest_move_as_the_opening_relaxed_A": 0.17}, "free_atom_moment_muB": {"r²SCAN+rVV10": 4.0, "HSE06+rVV10": 4.0, "rev-vdW-DF2": 4.0, "RPBE": 4.0}, "outcome": "A trap lies on the path, out of which the atom has to climb about 1.0 eV in r²SCAN+rVV10, more than the barrier from above. In r²SCAN+rVV10 the opening holds the atom 2.2 eV more tightly than the perfect sheet does, so getting away costs more than passing.", "energies": {"barrier_from_above_eV": {"r²SCAN+rVV10": 0.74, "HSE06+rVV10": 0.86, "rev-vdW-DF2": 0.62, "RPBE": 0.57}, "binding_energy_eV": {"r²SCAN+rVV10": 4.59, "HSE06+rVV10": 4.06, "rev-vdW-DF2": 4.2, "RPBE": 3.45}, "top_over_the_free_atom_eV": {"r²SCAN+rVV10": -3.84, "HSE06+rVV10": -3.2, "rev-vdW-DF2": -3.58, "RPBE": -2.87}, "deepest_minimum_over_the_solid_metal_eV": {"r²SCAN+rVV10": 0.3}, "top_over_the_solid_metal_eV": {"r²SCAN+rVV10": 1.04}, "deepest_minimum_over_an_adatom_on_the_perfect_sheet_eV": {"r²SCAN+rVV10": -2.19, "HSE06+rVV10": -2.47, "rev-vdW-DF2": -1.9, "RPBE": -1.79}, "top_over_an_adatom_on_the_perfect_sheet_eV": {"r²SCAN+rVV10": -1.45, "HSE06+rVV10": -1.61, "rev-vdW-DF2": -1.28, "RPBE": -1.21}}, "agreement": {"barrier_from_above": "The 4 functionals span 0.29 eV (39% of r²SCAN+rVV10's value), and agree on the sign.", "binding_energy": "The 4 functionals span 1.14 eV (25% of r²SCAN+rVV10's value), and agree on the sign.", "top_over_the_free_atom": "The 4 functionals span 0.97 eV (25% of r²SCAN+rVV10's value), and agree on the sign."}, "landing_from_above": {"height_A": 1.33, "nearest_neighbours_A": {"Pt": [2.39, 2.39, 2.44]}, "guest_hirshfeld_moment_muB": 3.4, "guest_bader_charge_e": 0.81, "largest_move_of_a_sheet_atom_A": 0.16, "cell_moment_muB": {"r²SCAN+rVV10": 4.0, "HSE06+rVV10": 4.0, "rev-vdW-DF2": 4.0, "RPBE": 4.0}, "highest_filled_and_lowest_empty_level_from_the_upper_vacuum_eV": {"r²SCAN+rVV10": [-5.39, -4.87], "HSE06+rVV10": [-5.81, -4.81]}}, "top_of_the_path": {"height_A": 0.84, "nearest_neighbours_A": {"S": [2.26, 2.3], "Pt": [2.35]}, "guest_hirshfeld_moment_muB": 3.56, "guest_bader_charge_e": 1.09, "sheet_bonds_opened": ["Pt–S from 2.41 to 4.25 Å"], "sheet_bonds_made": ["Pt–Pt from 3.18 to 2.71 Å", "Pt–Pt from 3.39 to 2.65 Å"], "largest_move_of_a_sheet_atom_A": 1.41, "cell_moment_muB": {"r²SCAN+rVV10": 4.0, "HSE06+rVV10": 4.0, "rev-vdW-DF2": 4.0, "RPBE": 4.0}, "highest_filled_and_lowest_empty_level_from_the_upper_vacuum_eV": {"r²SCAN+rVV10": [-5.97, -5.33], "HSE06+rVV10": [-6.28, -5.2]}, "energy_of_bending_the_sheet_alone_eV": 2.9}, "lower_minimum_with_an_atom_of_the_sheet_out_of_its_place": {"under_the_deepest_that_counts_eV": 0.29, "height_A": 0.11, "from_the_axis_A": 2.12, "nearest_neighbours_A": {"S": [2.28, 2.3, 2.31, 2.32], "Pt": [2.36]}, "sheet_bonds_opened": ["Pt–S from 2.41 to 4.63 Å", "Pt–S from 2.41 to 3.44 Å", "Pt–S from 2.35 to 3.04 Å", "Pt–S from 2.35 to 3.21 Å"], "sheet_bonds_made": ["Pt–Pt from 3.18 to 2.55 Å", "Pt–Pt from 3.39 to 2.57 Å"]}, "path": {"about": "From above to below, in r²SCAN+rVV10, without the finer mesh. Energies count from the landing from above, and the images' include the smearing's entropy.", "steps": [{"minimum_eV": 0.0, "height_A": 1.33, "nearest_neighbours_A": {"Pt": [2.39, 2.39, 2.44]}}, {"hop": "climbed", "top_eV": 0.65, "images_height_A": [1.33, 1.31, 1.3, 1.18, 1.19], "images_eV": [0.0, 0.25, 0.65, 0.54, 0.5], "images_cell_moment_muB": [4.0, 4.0, 4.0, 4.0, 4.0]}, {"minimum_eV": 0.5, "height_A": 1.19, "nearest_neighbours_A": {"S": [2.28, 2.43], "Pt": [2.45, 2.53, 2.83]}}, {"hop": "a copy of another by symmetry", "top_eV": 0.74, "images_height_A": [1.19, 1.1, 0.91, 0.84, 0.56, 0.26, 0.29, 0.56, 0.68], "images_eV": [0.5, 0.54, 0.72, 0.74, 0.22, -0.24, -0.24, 0.02, 0.0], "images_cell_moment_muB": [4.0, 4.0, 4.0, 4.0, 4.0, 4.0, 4.0, 4.0, 4.0], "its_dips_relaxed": [{"minimum_eV": -0.29, "height_A": 0.11, "nearest_neighbours_A": {"S": [2.28, 2.3, 2.31, 2.32], "Pt": [2.36]}}]}, {"minimum_eV": 0.0, "height_A": 0.68, "nearest_neighbours_A": {"S": [2.22, 2.23, 2.25], "Pt": [2.34]}}, {"hop": "climbed", "top_eV": 0.42, "images_height_A": [0.68, 0.55, 0.38, 0.13, -0.11, -0.17, -0.35, -0.58, -0.68], "images_eV": [0.0, 0.09, 0.37, 0.42, 0.26, -0.24, -0.19, 0.03, 0.0], "images_cell_moment_muB": [4.0, 4.0, 4.0, 4.0, 4.0, 4.0, 4.0, 4.0, 4.0], "its_dips_relaxed": [{"minimum_eV": -0.29, "height_A": -0.11, "nearest_neighbours_A": {"S": [2.28, 2.3, 2.31, 2.32], "Pt": [2.36]}}]}, {"minimum_eV": 0.0, "height_A": -0.68, "nearest_neighbours_A": {"S": [2.22, 2.23, 2.25], "Pt": [2.34]}}, {"hop": "climbed", "top_eV": 0.74, "images_height_A": [-0.68, -0.56, -0.29, -0.26, -0.56, -0.84, -0.91, -1.1, -1.19], "images_eV": [0.0, 0.02, -0.24, -0.24, 0.22, 0.74, 0.72, 0.54, 0.5], "images_cell_moment_muB": [4.0, 4.0, 4.0, 4.0, 4.0, 4.0, 4.0, 4.0, 4.0], "its_dips_relaxed": [{"minimum_eV": -0.29, "height_A": -0.11, "nearest_neighbours_A": {"S": [2.28, 2.3, 2.31, 2.32], "Pt": [2.36]}}]}, {"minimum_eV": 0.5, "height_A": -1.19, "nearest_neighbours_A": {"S": [2.28, 2.43], "Pt": [2.45, 2.53, 2.83]}}, {"hop": "a copy of another by symmetry", "top_eV": 0.65, "images_height_A": [-1.19, -1.18, -1.3, -1.31, -1.33], "images_eV": [0.5, 0.54, 0.65, 0.25, 0.0], "images_cell_moment_muB": [4.0, 4.0, 4.0, 4.0, 4.0]}, {"minimum_eV": 0.0, "height_A": -1.33, "nearest_neighbours_A": {"Pt": [2.39, 2.39, 2.44]}}], "crosses_this_far_from_the_axis_A": 2.5, "higher_paths_tops_eV": [0.91]}, "structures": {"about": "Cartesian positions in Å, from r²SCAN+rVV10, of the guest and of 24 of the sheet's atoms about its way.", "cell": [[14.094, 0.0, 0.0], [-7.047, 12.206, 0.0], [0.0, 0.0, 16.0]], "empty": ["Pt -0.80 1.38 0.00", "Pt -2.62 4.54 0.00", "S -0.84 3.47 1.19", "S -2.58 2.47 -1.19", "Pt 0.80 -1.38 0.00", "S 2.58 -2.47 1.19", "S 0.84 -3.47 -1.19", "Pt 2.59 1.50 -0.08", "S 4.33 0.50 1.22", "S 2.55 -0.49 -1.29", "Pt 0.87 4.53 -0.05", "S 2.60 3.50 1.22", "S 0.85 2.45 -1.29", "S -0.89 5.57 -1.29", "Pt 4.35 -1.51 -0.05", "S 4.42 2.55 -1.22", "S 2.65 5.58 -1.25", "Pt -4.35 1.51 0.05", "S -2.55 0.49 1.29", "S -4.33 -0.50 -1.22", "S -4.38 3.56 1.29", "Pt -2.59 -1.50 0.08", "S -0.85 -2.45 1.29", "S -2.60 -3.50 -1.22"], "landing_from_above": ["Fe 0.87 0.50 1.34", "Pt -0.88 1.49 0.04", "Pt -2.64 4.56 -0.01", "S -0.87 3.60 1.26", "S -2.69 2.54 -1.27", "Pt 0.85 -1.51 0.04", "S 2.69 -2.55 1.26", "S 0.86 -3.60 -1.27", "Pt 2.62 1.51 -0.03", "S 4.37 0.49 1.24", "S 2.57 -0.52 -1.24", "Pt 0.87 4.56 -0.03", "S 2.61 3.54 1.24", "S 0.84 2.49 -1.24", "S -0.88 5.58 -1.27", "Pt 4.39 -1.53 -0.03", "S 4.45 2.57 -1.26", "S 2.65 5.59 -1.25", "Pt -4.39 1.52 0.03", "S -2.60 0.51 1.26", "S -4.34 -0.50 -1.23", "S -4.40 3.56 1.26", "Pt -2.60 -1.50 0.06", "S -0.86 -2.51 1.26", "S -2.60 -3.51 -1.24"], "top_of_the_path": ["Fe -0.22 1.80 0.72", "Pt -1.03 0.36 -0.95", "Pt -2.61 4.55 0.04", "S -0.87 3.81 1.53", "S -2.65 2.49 -1.30", "Pt 0.84 -1.38 -0.06", "S 2.62 -2.50 1.20", "S 0.85 -3.47 -1.23", "Pt 2.58 1.51 0.04", "S 4.35 0.51 1.26", "S 2.60 -0.44 -1.25", "Pt 0.87 4.59 0.06", "S 2.63 3.54 1.31", "S 0.83 2.46 -1.21", "S -0.87 5.58 -1.22", "Pt 4.38 -1.49 -0.03", "S 4.44 2.57 -1.20", "S 2.63 5.55 -1.22", "Pt -4.35 1.54 0.05", "S -2.47 0.57 1.21", "S -4.37 -0.48 -1.20", "S -4.38 3.57 1.28", "Pt -2.64 -1.47 0.08", "S -0.84 -2.43 1.24", "S -2.63 -3.48 -1.22"]}, "run_times": ["relaxation with r²SCAN+rVV10 in our DFT code (3 atoms): 8 s on 8 vCPUs (AMD EPYC).", "starting structures, relaxed by the learned potential PET-MAD-S 1.6 (46 atoms): 41 s on 4 vCPUs (AMD EPYC).", "r²SCAN+rVV10 relaxations in our DFT code, with searches for lower electronic states, 30 runs (46 to 47 atoms): 76 to 723 s each on 16 vCPUs (AMD EPYC, AMD EPYC 9755, Intel Xeon).", "a search for resting places and paths, by the learned potential PET-MAD-S 1.6 (47 atoms): 604 s on 8 vCPUs (Intel Xeon).", "r²SCAN+rVV10 climbing elastic band in our DFT code, with a search for lower electronic states at its top, 6 runs (47 atoms): 687 to 1,319 s each on 16 vCPUs (AMD EPYC, Intel Xeon).", "single points in our DFT code, with searches for lower electronic states, by r²SCAN+rVV10, rev-vdW-DF2, RPBE, 5 runs (1 to 47 atoms): 300 to 644 s each on 16 vCPUs (AMD EPYC, AMD EPYC 9755).", "HSE06+rVV10 single point in our DFT code, started from r²SCAN+rVV10's, with searches for lower electronic states, 2 runs (47 atoms): 29 to 35 s each on one H100.", "single points in our DFT code, with searches for lower electronic states, by r²SCAN+rVV10 (46 atoms): 219 s on 16 vCPUs (AMD EPYC).", "HSE06+rVV10 single point in our DFT code, started from r²SCAN+rVV10's, with searches for lower electronic states, 2 runs (1 to 46 atoms): 14 to 42 s each on one H200.", "r²SCAN+rVV10 relaxation of the solid metal in our DFT code (1 atoms): 21 s on 8 vCPUs (AMD EPYC)."]}